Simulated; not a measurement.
{"formula": "C4H12O3Si", "space_group": "P2_1/c", "property": "orbital make-up of the electronic states", "method": {"name": "r²SCAN+rVV10, with Löwdin's projections of the states", "program": "our DFT code", "known_error": "In our tests on 61 crystals, our DFT code and VASP agreed within 0.05 eV on a centre and 1 point on a share nine times in ten, but another choice of orbitals often changes a share by 10 to 60% of itself, and typically moves a centre by 0.1 eV, or by 0.3 for an early metal's d and 0.7 for a metal's p."}, "notes": ["Our DFT code projects the states on free atoms' orbitals, made orthogonal by Löwdin's method, and our own script averages over energy, so counts and shares are approximate.", "A shell's centre is the mean energy of the middle 80% of its filled states, over all its element's atoms, and its marks are the means around their 10% and 90% points. Its count includes its share of the bonds, so a formally empty shell has one too.", "Energies are from the valence-band top, and states are counted down to −12 eV. A shell may have gaps between its marks, so its centre is a mean and needn't be a level. Weight in a distant band can pull a mark far out, and the centre too.", "The shares of the highest filled and the lowest empty state are means over any states that are degenerate with them. Those within 0.3 eV can differ, since a flatter band nearby can outweigh that state.", "The rest of the states lies in shells that aren't named, such as most elements' outer s, or in no orbital, as between the atoms.", "The remaining notes are on the crystal's structure and ground state.", "In a crystal of molecules, the gap in r²SCAN+rVV10 was typically 35 to 45% narrower than by G₀W₀ in our tests."], "caution": "Some of these results are doubtful; see the notes after them.", "structure": {"cell": {"a": 7.151, "b": 8.208, "c": 11.909, "beta": 99.55}, "sites": [["H", "4e", -0.0039, 0.1429, 0.0277], ["H", "4e", 0.0266, 0.648, 0.002], ["H", "4e", 0.1222, 0.1408, 0.2145], ["H", "4e", 0.1784, 0.6234, 0.7589], ["H", "4e", 0.1745, 0.0062, 0.7629], ["H", "4e", 0.2843, 0.7317, 0.5944], ["H", "4e", 0.285, 0.5644, 0.3986], ["H", "4e", 0.3333, 0.6336, 0.9375], ["H", "4e", 0.3656, 0.1113, 0.2644], ["H", "4e", 0.356, 0.1053, 0.5736], ["H", "4e", 0.4168, 0.0461, 0.8111], ["H", "4e", 0.4143, 0.1863, 0.0939], ["Si", "4e", 0.2209, 0.2331, 0.9033], ["C", "4e", 0.0111, 0.7329, 0.5415], ["C", "4e", 0.2249, 0.1074, 0.2902], ["C", "4e", 0.2782, 0.0366, 0.8382], ["C", "4e", 0.4022, 0.2138, 0.5317], ["O", "4e", 0.1722, 0.7012, 0.6276], ["O", "4e", 0.1851, 0.5537, 0.8269], ["O", "4e", 0.4182, 0.6826, 0.0028]], "relaxed_in": "r²SCAN+rVV10", "starting_structure": "a measured one from the Crystallography Open Database"}, "values": {"filled_shells": {"H 1s": {"electrons_per_atom": 0.7, "centre_eV": -5.27, "lower_mark_eV": -11.0, "upper_mark_eV": -0.7}, "Si 3p": {"electrons_per_atom": 1.9, "centre_eV": -3.54, "lower_mark_eV": -11.0, "upper_mark_eV": -0.4}, "C 2p": {"electrons_per_atom": 3.2, "centre_eV": -3.71, "lower_mark_eV": -6.5, "upper_mark_eV": -0.7}, "O 2p": {"electrons_per_atom": 4.8, "centre_eV": -3.35, "lower_mark_eV": -7.9, "upper_mark_eV": -0.3}}, "shares_within_0.3_eV_of_the_valence_band_top_percent": {"O 2p": 54, "C 2p": 24, "H 1s": 12, "Si 3p": 6, "the rest": 3}, "shares_within_0.3_eV_of_the_conduction_band_bottom_percent": {"H 1s": 35, "C 2p": 23, "Si 3p": 4, "O 2p": 1, "the rest": 37}, "shares_of_the_highest_filled_state_percent": {"O 2p": 51, "C 2p": 27, "H 1s": 12, "Si 3p": 7, "the rest": 3}, "shares_of_the_lowest_empty_state_percent": {"H 1s": 39, "C 2p": 24, "Si 3p": 1, "the rest": 36}}, "ground_state": {"method": "r²SCAN+rVV10", "program": "our DFT code", "energy_above_hull_meV_per_atom": 355, "magnetic_order": "none"}, "notes_on_the_results": {"notes": ["What a shell has below the lowest energy that is counted, as in the 2s bands of N, O and F, is left out, so its count can be short. That limit may run through a band here, so the marks and centres of H 1s and Si 3p may depend on it.", "The remaining notes are on the crystal's structure and ground state.", "Its volume ends 5% smaller than in the measured structure from which it began. The calculation leaves out thermal and zero-point expansion."]}, "run_times": {"this_property": ["Our DFT code, r²SCAN+rVV10 single point with density of states (80 atoms, 36 k-points, 280-point k-mesh for the density of states): 2.4 min on 16 vCPUs (Intel Xeon)."]}}